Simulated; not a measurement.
{"formula": "Ti2MoGe", "space_group": "P4/mmm", "property": "relaxed structure and formation energy", "method": {"name": "r²SCAN", "program": "dft", "known_error": "On alloys and other crystals with few anions or none in our tests, it missed measured formation enthalpies by 0.05 eV per atom and volumes by 1.5% on average. Its competing phases and elements may have used any of our builds. Put on one zero, their energies agreed within 0.13 meV per atom in nine of ten, but about one magnetic run in fifty ended in another state."}, "notes": ["A learned potential took the relaxation's first steps, and DFT finished it. No distortion of lower symmetry was looked for, except any that an order of spins or orbitals brings, so the crystal may be unstable against one.", "The hull is built from a list of measured and predicted phases of these elements, in the same method. Most of those were relaxed by a learned potential and then loosely by DFT, which in a few left the potential's cell as it was.", "In our tests the cohesive energies of 22 transition metals missed by 0.4 eV per atom on average, and a compound carries its elements' errors in proportion.", "The states at the Fermi level are averaged over about 0.1 eV.", "The formation energy is relative to ω-Ti (lower in r²SCAN than its usual form), bcc Mo and diamond Ge.", "Our list of phases has no other structure of this formula, so none was compared."], "values": {"formation_energy_eV_per_atom": -0.477, "energy_above_hull_meV_per_atom": 70, "cohesive_energy_eV_per_atom": 5.2, "band_gap_eV": 0.0, "states_at_fermi_level_per_eV_per_atom": 0.41, "unenhanced_sommerfeld_coefficient_mJ_per_K2_per_mol_of_atoms": 0.97, "density_g_per_cm3": 7.13, "volume_Å3_per_atom": 15.38, "magnetic_order": "none", "dimensions_of_bonding": 3, "is_polar": false, "nearest_neighbours_Å": {"Ti–Ge": 2.72, "Ti–Mo": 2.72}, "neighbours": {"Ti": "4 Mo at 2.72 Å, 4 Ge at 2.72 Å and 6 Ti (4 at 3.01 and 2 at 3.40 Å)", "Mo": "8 Ti at 2.72 Å and 4 Ge at 3.01 Å", "Ge": "8 Ti at 2.72 Å and 4 Mo at 3.01 Å"}, "shortest_distances_of_other_pairs_Å": {"Mo–Mo": 3.4, "Ge–Ge": 3.4}, "lowest_mixture_of_other_formulas": [{"formula": "Ti5Ge3", "space_group": "P6_3/mcm", "share_of_atoms": 0.667, "formation_energy_eV_per_atom": -0.75, "structure_is_from": "the Materials Project"}, {"formula": "TiMo4", "space_group": "R-3m", "share_of_atoms": 0.208, "formation_energy_eV_per_atom": -0.137, "structure_is_from": "OQMD"}, {"formula": "TiMo2", "space_group": "I4/mmm", "share_of_atoms": 0.125, "formation_energy_eV_per_atom": -0.147, "structure_is_from": "OQMD"}], "energy_above_that_mixture_meV_per_atom": 70}, "structure": {"cell": {"a": 4.254, "c": 3.4}, "sites": [["Ti", "2e", 0, 0.5, 0.5], ["Mo", "1a", 0, 0, 0], ["Ge", "1c", 0.5, 0.5, 0]], "relaxed_in": "r²SCAN", "before_relaxation": {"source": "a calculated one from the Alexandria database", "space_group": "P4/mmm", "cell": {"a": 4.284, "c": 3.394}, "sites": [["Ti", "2e", 0, 0.5, 0.5], ["Mo", "1a", 0, 0, 0], ["Ge", "1c", 0.5, 0.5, 0]]}}, "notes_on_the_results": {"notes": ["No lower state came from starting with parallel spins."]}, "run_times": {"relaxation_and_ground_state": ["The learned potential PET-MAD, first guess at the structure, which DFT may not use (4 atoms): 9 s on 4 vCPUs (AMD EPYC).", "r²SCAN single point, 4 runs (4 atoms): from 5 s (504 k-points, light settings) to 11 s (504 k-points, spin-polarised, light settings) on 4 vCPUs (Intel Xeon), summing to 32 s.", "r²SCAN relaxation (4 atoms, 588 k-points, 5 steps): 13 s on 4 vCPUs (Intel Xeon).", "r²SCAN relaxation (4 atoms, 3,380 k-points, 4 steps): 4 s on 16 vCPUs (AMD EPYC).", "r²SCAN single point with band energies (4 atoms, 686 k-points, bands at 312 k-points): 13 s on 4 vCPUs (Intel Xeon).", "Together these used 5.5 vCPU-minutes."]}}